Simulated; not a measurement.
{"material": "amorphous SiO₂/largely crystalline HfO₂ with an oxide layer of 50% Al and 50% W", "family": "dipole layers between amorphous silica and largely crystalline hafnia", "design": {"dopant": "Al", "codopant": "W", "share": 50}, "added_cations_1e14_per_cm2": {"Al": 3.63, "W": 3.63}, "method": "Learned potentials made this structure. NEP89 quenched the two films, and PET-MAD relaxed them, and then, with every mass set to 25 u, melted the middle of the stack at 5000 K, held it at 3200 K for 4.5 ps, cooled it to 1400 K in 9 ps and then to 100 K, and relaxed it. r²SCAN at 500 eV (PAW, Γ point, dipole correction) then relaxed it for up to 12 steps, towards 0.12 eV/Å. Atoms tagged 0 stayed where the potentials put them, and those tagged 2 moved as one body. The undoped stacks' and crystalline oxides' values were calculated beforehand in the DFT code, with the same PAW files. A threshold shift is the vacuum step of a blank, which is the same stack with a layer of HfO₂, less this stack's.", "check_against_measurements": "This method missed its check: for six elements, differences between mean shifts were 0.32 V off, where 0.25 was allowed and predicting no change gives 0.44. That supports a large change's direction, and not its size. The other quantities are unchecked. Measured with Al alone, in other stacks: +40 mV for each 10¹⁴/cm² (Suarez-Segovia et al., IEEE Electron Device Letters), and +0.12 V for 0.56 nm of its oxide (Zheng et al., IEEE Transactions on Electron Devices, 2022). No measured shift was compared for W.", "limits": "There is no silicon channel, gate metal or fixed charge, and the layer was put at the interface by hand. The potentials have no explicit long-range electrostatics. PET-MAD's energies favour large dipoles more than r²SCAN's do, so it probably exaggerates differences between layers. The slab's free faces can set its gap. The melt's height is fixed by an assumed volume for each oxide, which the added thickness mostly repeats.", "note": "This is one small glass. Its step scatters from glass to glass by 0.6 to 1.2 V, depending on the layer, so only the mean of many is a prediction. A state's shares are as the DFT code divides it among the atoms, and another division would give other shares.", "zero_of_the_shifts": "The blank only adds HfO₂ to HfO₂, which should shift nothing, yet its vacuum step lies 0.26 ± 0.05 V from that of the stack with no layer, for an unknown cause. So the zero of these shifts is unsure by about that much, and those from the blank were mostly more negative than the measured ones.", "threshold_shift_of_all_cells_V": {"mean": 0.095, "standard_error": 0.073, "cells": 124, "mean_from_the_stack_with_no_layer": 0.362}, "r2SCAN": {"vacuum_step_hafnia_less_silica_eV": -1.859, "slab_gap_eV": 2.88, "highest_filled_state_shares": {"O": 0.94, "Si": 0.0, "Hf": 0.05, "Al": 0.0, "W": 0.0}, "lowest_empty_state_shares": {"O": 0.38, "Si": 0.01, "Hf": 0.02, "Al": 0.02, "W": 0.57}, "threshold_shift_V": 0.31, "largest_force_left_eV_per_angstrom": 0.109, "dopants": {"Al": {"effective_coordination_number": 3.84, "oxygen_bond_angstrom": 1.778, "share_of_its_oxygens_on_Si": 0.47, "share_of_its_oxygens_on_Hf": 0.4}, "W": {"effective_coordination_number": 4.28, "oxygen_bond_angstrom": 1.823, "share_of_its_oxygens_on_Si": 0.11, "share_of_its_oxygens_on_Hf": 0.5}}, "Si_O_Si_bridges": 40, "oxygens_on_one_Si": 17, "O_O_bonds": 0}, "structure_from_the_learned_potentials": {"cell_angstrom": [10.5, 10.5, 30.0], "elements": "O O Si O O O O O O O Si O O O Si Si O O Si Si O O Si Si O O Si O Si Si O Si Si Si Si Si O Si Si O Si O Si O O O O O Si O O O O O O Si O O O O O O O Si O O Si O O O O O Hf O O Hf O O O O O Hf Hf Hf O Hf O O O O Hf O O O Hf O O Hf Hf O O O O O O O Hf O O O Hf Hf Hf O O O O O O O O Hf O O O Hf Hf Hf O Hf O Hf O O Hf O O O O Hf Hf Hf O O O O O O Al O Al W O O O W O O O Al O W O O Al O O O O W", "tags": "01011101001011010000100101111100011100000000010100001111011111011111100021121221221111222221221111221121121221112112212122112112122221121122122111111111111111111111111111", "positions_angstrom": [[8.918, 8.432, 8.55], [3.148, 1.395, 11.709], [9.775, 1.052, 7.316], [7.939, 10.123, 10.322], [9.733, 8.074, 10.996], [3.881, 4.838, 11.737], [4.837, 8.443, 8.148], [3.187, 2.371, 16.147], [6.283, 1.078, 8.763], [0.777, 1.049, 6.729], [7.074, 7.27, 12.351], [5.702, 6.305, 5.719], [1.122, 9.726, 10.173], [4.828, 6.558, 10.093], [7.134, 6.383, 6.591], [1.76, 2.109, 12.259], [3.78, 4.45, 5.464], [2.109, 9.531, 5.604], [1.842, 8.138, 6.445], [5.511, 2.351, 8.118], [0.977, 9.556, 15.168], [2.535, 3.349, 7.418], [4.111, 5.93, 6.115], [7.973, 3.838, 10.603], [6.579, 3.515, 7.895], [9.362, 8.01, 14.926], [0.733, 0.781, 9.939], [1.748, 6.527, 11.226], [9.33, 9.071, 17.565], [8.51, 8.602, 10.118], [4.159, 5.885, 7.739], [8.142, 3.76, 7.617], [2.794, 3.078, 8.987], [9.221, 5.145, 13.138], [2.323, 4.99, 11.247], [5.112, 6.323, 19.488], [8.94, 2.442, 7.016], [2.239, 0.499, 6.302], [9.228, 8.556, 6.959], [8.087, 7.658, 6.19], [5.133, 6.892, 8.582], [8.111, 5.044, 6.592], [3.501, 2.99, 6.153], [4.367, 2.756, 9.187], [4.866, 2.257, 6.643], [0.493, 1.428, 11.426], [2.849, 6.98, 5.796], [6.535, 4.622, 10.866], [3.508, 9.333, 8.477], [3.264, 0.193, 7.583], [6.653, 6.576, 8.134], [2.259, 8.384, 8.014], [5.666, 0.62, 11.263], [7.308, 7.685, 10.805], [1.671, 3.746, 12.158], [4.128, 0.114, 11.41], [0.204, 7.961, 6.502], [2.278, 4.399, 9.737], [7.662, 2.25, 10.724], [5.647, 6.534, 12.482], [4.119, 9.594, 12.676], [1.495, 1.503, 13.732], [8.663, 4.085, 9.128], [6.917, 0.877, 10.269], [3.733, 9.803, 10.028], [9.057, 4.35, 11.722], [5.24, 5.534, 11.271], [1.896, 1.774, 9.358], [9.197, 4.195, 14.397], [9.102, 10.183, 6.707], [2.8, 1.732, 5.371], [9.939, 0.973, 8.936], [10.289, 8.045, 24.202], [4.958, 10.429, 20.895], [6.871, 2.487, 19.209], [6.788, 2.797, 24.205], [1.682, 5.346, 20.941], [1.541, 4.091, 24.576], [3.288, 1.322, 22.815], [5.199, 7.846, 20.128], [10.287, 9.297, 22.619], [3.288, 2.796, 24.203], [5.112, 1.278, 19.243], [10.162, 9.257, 20.565], [8.529, 10.419, 21.077], [8.101, 9.655, 14.696], [8.539, 1.652, 24.629], [3.288, 6.573, 22.817], [6.79, 6.572, 22.817], [8.537, 9.34, 24.577], [8.539, 5.46, 23.104], [1.541, 8.017, 20.132], [10.289, 6.575, 22.813], [1.537, 1.65, 24.627], [2.005, 9.655, 17.024], [9.563, 10.141, 18.816], [1.01, 8.818, 12.836], [10.493, 3.906, 20.419], [3.289, 8.046, 24.204], [5.038, 1.65, 24.628], [1.488, 10.368, 20.97], [8.27, 7.886, 17.737], [10.288, 1.323, 22.816], [0.068, 6.168, 13.364], [8.747, 5.077, 17.111], [5.039, 6.9, 24.629], [6.907, 9.172, 20.479], [6.788, 9.296, 22.62], [10.288, 4.047, 22.622], [6.536, 5.503, 19.133], [8.448, 6.142, 18.646], [8.377, 1.412, 18.305], [6.79, 8.045, 24.204], [5.22, 6.951, 17.695], [2.663, 7.638, 17.564], [5.034, 4.091, 24.577], [8.535, 4.092, 24.579], [3.411, 2.405, 18.746], [6.789, 1.323, 22.817], [5.099, 5.333, 20.988], [8.541, 6.9, 24.629], [5.038, 0.21, 23.104], [1.263, 1.007, 17.545], [1.534, 2.746, 20.954], [3.288, 4.046, 22.619], [3.115, 3.729, 20.435], [6.64, 3.96, 20.554], [1.537, 0.21, 23.101], [8.553, 7.932, 20.341], [5.038, 5.46, 23.104], [5.038, 9.34, 24.577], [8.537, 0.211, 23.104], [6.788, 4.045, 22.621], [3.674, 5.181, 16.21], [3.128, 9.341, 20.466], [1.536, 9.341, 24.575], [4.924, 2.711, 20.726], [8.506, 4.792, 20.83], [3.289, 9.295, 22.62], [10.289, 2.796, 24.205], [1.696, 6.327, 19.097], [1.538, 5.461, 23.104], [1.537, 6.9, 24.629], [3.376, 10.113, 18.661], [5.995, 10.224, 14.972], [3.637, 5.646, 19.148], [6.862, 8.575, 13.339], [1.649, 4.088, 18.7], [9.326, 3.783, 16.088], [9.335, 0.109, 13.658], [0.582, 0.05, 13.737], [1.938, 2.67, 17.377], [8.652, 10.145, 16.548], [10.308, 5.778, 19.242], [5.545, 1.525, 17.138], [0.549, 7.699, 14.285], [8.567, 2.32, 16.64], [8.107, 6.311, 13.091], [3.474, 10.242, 15.745], [5.162, 8.982, 13.892], [0.336, 8.502, 17.475], [3.949, 6.848, 16.44], [1.866, 7.038, 15.217], [6.761, 10.432, 18.961], [0.949, 8.174, 11.061], [0.617, 3.44, 16.423], [5.028, 2.157, 14.283], [4.603, 7.693, 14.972], [9.617, 2.517, 19.362], [4.739, 1.117, 15.606]]}, "structure_after_r2SCAN": {"cell_angstrom": [10.5, 10.5, 30.0], "elements": "O O Si O O O O O O O Si O O O Si Si O O Si Si O O Si Si O O Si O Si Si O Si Si Si Si Si O Si Si O Si O Si O O O O O Si O O O O O O Si O O O O O O O Si O O Si O O O O O Hf O O Hf O O O O O Hf Hf Hf O Hf O O O O Hf O O O Hf O O Hf Hf O O O O O O O Hf O O O Hf Hf Hf O O O O O O O O Hf O O O Hf Hf Hf O Hf O Hf O O Hf O O O O Hf Hf Hf O O O O O O Al O Al W O O O W O O O Al O W O O Al O O O O W", "tags": "01011101001011010000100101111100011100000000010100001111011111011111100021121221221111222221221111221121121221112112212122112112122221121122122111111111111111111111111111", "positions_angstrom": [[8.918, 8.432, 8.55], [3.205, 1.501, 11.651], [9.775, 1.052, 7.316], [7.967, 10.169, 10.305], [9.701, 8.087, 10.984], [3.852, 4.864, 11.728], [4.837, 8.443, 8.148], [3.05, 2.55, 16.002], [6.283, 1.078, 8.763], [0.777, 1.049, 6.729], [6.999, 7.368, 12.326], [5.702, 6.305, 5.719], [1.121, 9.699, 10.072], [4.812, 6.577, 10.093], [7.134, 6.383, 6.591], [1.812, 2.16, 12.228], [3.78, 4.45, 5.464], [2.109, 9.531, 5.604], [1.842, 8.138, 6.445], [5.511, 2.351, 8.118], [0.916, 9.725, 15.01], [2.535, 3.349, 7.418], [4.111, 5.93, 6.115], [7.953, 3.877, 10.596], [6.579, 3.515, 7.895], [9.312, 8.194, 14.797], [0.736, 0.758, 9.924], [1.725, 6.554, 11.162], [9.214, 9.26, 17.42], [8.489, 8.633, 10.103], [4.159, 5.885, 7.739], [8.142, 3.76, 7.617], [2.794, 3.078, 8.987], [9.173, 5.283, 13.089], [2.309, 5.025, 11.194], [4.934, 6.534, 19.364], [8.94, 2.442, 7.016], [2.239, 0.499, 6.302], [9.228, 8.556, 6.959], [8.087, 7.658, 6.19], [5.133, 6.892, 8.582], [8.111, 5.044, 6.592], [3.501, 2.99, 6.153], [4.367, 2.756, 9.187], [4.866, 2.257, 6.643], [0.559, 1.294, 11.488], [2.849, 6.98, 5.796], [6.503, 4.634, 10.837], [3.508, 9.333, 8.477], [3.264, 0.193, 7.583], [6.653, 6.576, 8.134], [2.259, 8.384, 8.014], [5.692, 0.636, 11.266], [7.244, 7.772, 10.778], [1.622, 3.774, 12.063], [4.136, 0.18, 11.371], [0.204, 7.961, 6.502], [2.304, 4.434, 9.689], [7.667, 2.282, 10.734], [5.626, 6.548, 12.473], [4.05, 9.69, 12.648], [1.552, 1.594, 13.709], [8.663, 4.085, 9.128], [6.932, 0.91, 10.265], [3.738, 9.847, 10.012], [9.02, 4.448, 11.697], [5.221, 5.548, 11.266], [1.865, 1.807, 9.386], [9.08, 4.355, 14.356], [9.102, 10.183, 6.707], [2.8, 1.732, 5.371], [9.939, 0.973, 8.936], [10.092, 8.274, 24.07], [4.782, 10.646, 20.778], [6.716, 2.655, 19.141], [6.592, 3.027, 24.073], [1.5, 5.58, 20.811], [1.345, 4.32, 24.444], [3.092, 1.551, 22.683], [5.021, 8.045, 20.028], [10.09, 9.526, 22.487], [3.092, 3.025, 24.07], [4.932, 1.483, 19.122], [9.978, 9.456, 20.439], [8.342, 10.635, 20.935], [8.038, 9.846, 14.548], [8.342, 1.881, 24.497], [3.092, 6.802, 22.685], [6.593, 6.801, 22.684], [8.34, 9.57, 24.445], [8.342, 5.689, 22.972], [1.371, 8.238, 20.0], [10.093, 6.804, 22.681], [1.341, 1.879, 24.495], [1.892, 9.874, 16.868], [9.397, 10.317, 18.688], [0.994, 8.899, 12.722], [10.319, 4.122, 20.272], [3.092, 8.275, 24.072], [4.841, 1.879, 24.496], [1.292, 10.586, 20.839], [8.18, 8.053, 17.58], [10.091, 1.553, 22.684], [0.039, 6.277, 13.328], [8.56, 5.213, 17.07], [4.842, 7.129, 24.497], [6.711, 9.383, 20.357], [6.591, 9.525, 22.488], [10.091, 4.276, 22.49], [6.344, 5.686, 19.022], [8.264, 6.341, 18.557], [8.211, 1.587, 18.215], [6.593, 8.274, 24.072], [5.077, 7.156, 17.621], [2.562, 7.882, 17.471], [4.838, 4.32, 24.445], [8.338, 4.321, 24.447], [3.247, 2.653, 18.601], [6.592, 1.552, 22.685], [4.896, 5.543, 20.865], [8.344, 7.129, 24.497], [4.842, 0.439, 22.972], [1.142, 1.217, 17.406], [1.359, 2.975, 20.828], [3.092, 4.275, 22.487], [2.933, 3.965, 20.309], [6.45, 4.156, 20.429], [1.34, 0.44, 22.969], [8.352, 8.141, 20.207], [4.842, 5.69, 22.972], [4.841, 9.569, 24.445], [8.34, 0.44, 22.972], [6.591, 4.274, 22.489], [3.538, 5.349, 16.168], [2.931, 9.568, 20.342], [1.34, 9.57, 24.443], [4.73, 2.925, 20.593], [8.319, 5.013, 20.684], [3.092, 9.524, 22.487], [10.092, 3.025, 24.073], [1.516, 6.547, 18.955], [1.341, 5.69, 22.972], [1.34, 7.129, 24.497], [3.239, 10.365, 18.559], [5.929, 10.448, 14.866], [3.457, 5.862, 19.022], [6.767, 8.685, 13.293], [1.462, 4.318, 18.579], [9.172, 3.947, 16.039], [9.29, 0.239, 13.492], [0.545, 0.194, 13.518], [1.813, 2.882, 17.241], [8.55, 10.322, 16.395], [10.135, 6.018, 19.124], [5.409, 1.773, 17.027], [0.499, 7.848, 14.197], [8.402, 2.481, 16.55], [8.093, 6.471, 13.038], [3.413, 10.418, 15.627], [5.102, 9.161, 13.882], [0.234, 8.723, 17.348], [3.812, 7.026, 16.351], [1.825, 7.22, 15.16], [6.569, 10.616, 18.826], [0.92, 8.177, 10.991], [0.463, 3.638, 16.319], [4.968, 2.385, 14.185], [4.556, 7.843, 14.916], [9.454, 2.716, 19.239], [4.636, 1.336, 15.489]]}, "run_times": ["melt and quench of 2 cells with the learned potential PET-MAD, 64 runs (170 atoms): 2,884 to 5,459 s each on 4 vCPUs (AMD EPYC).", "r²SCAN relaxation, 127 runs (170 atoms): 126 to 1,342 s each on 16 vCPUs (AMD EPYC, Intel Xeon).", "HSE06 single point, 4 runs (170 atoms): 478 to 1,537 s each on 16 vCPUs (AMD EPYC, Intel Xeon)."]}